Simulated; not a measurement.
{"film": "amorphous Ga–Zn oxide (Ga:Zn = 1:2)", "defect": "one added H", "method": "Plane-wave PAW DFT in VASP 6.6.1, with the potentials In_d, Ga_d_GW, Zn, O and H, at 450 eV, in a periodic amorphous cell of about 72 metal atoms, made self-consistent at the one k-point (¼, ¼, ¼). Each run begins with a rough one in PBEsol, which in a charged cell gives a BRMIX warning, as it starts from neutral atoms. Every run is a single point at a structure that r²SCAN relaxed in our DFT code, in a cell that a learned potential had quenched. A defect's structure is a minimum from a search about one site. It needn't be the lowest there, nor its charge the stable one. The cell has one defect for about 100 O, and a uniform background cancels any charge. Its O are matched to the perfect film's by the least movement, which also names any vacant site, and a distance from the defect is from the nearest of that site and its H. r²SCAN and LAK are meta-GGAs, and HSE06 is a screened hybrid. A quadrupole coupling, as NMR sees it, is C_Q = eQV_zz/h, where V_zz is the largest principal value in size of the electric field gradient at the nucleus, with the atoms at rest and no spin. η is that tensor's asymmetry, from 0 to 1, and near 1 the sign of C_Q means little. Q is 2.85783 for ²H, −25.58 for ¹⁷O, 772 for ¹¹⁵In, 107 for ⁷¹Ga and 122 for ⁶⁷Zn, in mb (Pyykkö, Mol. Phys. 116, 1328, 2018), the last good to 8%. The cores are frozen, so their polarisation is left out. The atoms described are any H, any hydroxyl's O, the nearest metal to any H on metal and, where electrons are trapped, the nearby metal or pair of metals whose spheres gain most s electrons in r²SCAN. Beside an H, those must also match the metals that hold the electrons in our DFT code. If that leaves no O or no metal, the most changed one is added, which is that within 4 Å whose 1s level the defect moves most, up or down. In, Ga and Zn count as bonded to O within 2.65, 2.35 and 2.5 Å, and to H within 2.45, 2.2 and 2.25, and H to O within 1.3.", "film's_making": "The film is modelled by 7 cubic, periodic and stoichiometric cells of 156 atoms, with no surface and no hydrogen of their own. A learned potential cooled each from a melt, at 30 K/ps from 1,900 to 700 K, at no pressure. Most compositions were cooled more slowly, but those like this one then tend to crystallise. 1 more of this film's cells was dropped for beginning to crystallise. r²SCAN relaxed the cells to zero pressure, though a cube keeps a shear stress of about 1 GPa, and aged them: it put a vacancy (neutral, and +2) or a proton at each O, or a hydride beside each metal atom, relaxed, undid that and relaxed again, and kept any form that was over 0.04 eV lower with no O–O or metal–metal bond. A wider search can still find lower ones. A sputtered or ALD film isn't made so, and its structure may differ.", "known_errors": "Against PySCF's r²SCAN with all electrons in 11 small molecules, the gradients at In, Ga and Zn were on average 10 to 12% too small with the usual potentials, and 2 to 4% with semicore ones, which free the next s and p shells. With either they were about 4% too small at O, and 3% too large at H. In four cells of amorphous InGaZnO₄, semicore potentials raised In's by 10%, Ga's by 9% and Zn's by 4%. No value here is corrected for that. In five defects' cells with the usual potentials, a cutoff of 600 eV or four k-points moved an element's in r²SCAN by under 1% on average. No larger cell was tried, and no second code has repeated a film.", "lab_check": "Against seven measured couplings of Zn, Ga and O in crystalline oxides and hydroxides, r²SCAN's median miss was 20%, which misses our bar of 15%, LAK's 20% and HSE06's 18%. r²SCAN's were 20 to 26% too small at three Ga, 43% at the one Zn, and up to 17% too large at three O. With semicore potentials, which we tried afterwards, its median miss was 18%. We found none at In or H, or in a film.", "series": "Quadrupole couplings: added H atoms in amorphous Ga–Zn oxide (Ga:Zn = 1:2)", "cell": {"name": "cell 4, site 120", "atoms_with_no_defect": "Ga24 Zn48 O84", "side_Å": 12.56, "film's_density_g/cm³": 5.14}, "charge": "−1", "hydrogen_is": "H on metal", "atoms_within_4_Å_of_the_defect_or_described_below,_by_their_numbers_in_this_cell,_xyz_in_Å": "H 156: 0.00 0.00 0.00; Zn 26: -1.31 0.45 0.84; Zn 54: -0.01 -1.44 -0.87; O 110: 0.69 2.09 -1.37; O 137: 0.38 -1.16 2.46; Zn 29: 0.97 0.67 2.62; O 127: 0.00 -1.03 -2.71; O 116: 1.45 -2.56 -0.07; O 103: -2.55 1.48 -0.31; O 86: -1.68 -2.49 -0.57; O 120: -0.90 1.38 2.58; O 96: 2.22 1.64 1.47; Zn 69: -1.13 2.70 -1.16; Ga 14: 1.78 -2.00 1.67; O 106: -2.51 -0.86 1.77; Ga 17: 1.88 2.66 -0.04; Ga 9: -2.29 -2.56 1.17; Zn 39: -1.78 -0.16 3.43; O 126: 3.76 -0.67 -0.71; Zn 68: -0.58 0.26 -3.85; Zn 31: 3.80 0.35 0.92; Ga 22: 2.06 2.06 -2.71", "about_this_form": ["This form came from a search for H on metal, which usually isn't the lowest at this charge: in r²SCAN a hydroxyl beside a metal–metal bond is often lower."], "nuclei": [{"nucleus": "²H of atom 156", "is": "an H on metal", "neighbours_(and_how_many_O_each_metal_has)": "Zn at 1.61 Å (3 O), Zn at 1.68 Å (3 O); nearest O at 2.59 and 2.74 Å", "C_Q_MHz": {"r²SCAN": 0.067, "LAK": 0.069, "HSE06": 0.069}, "η": {"r²SCAN": 0.49, "LAK": 0.48, "HSE06": 0.5}}, {"nucleus": "¹⁷O of atom 137", "is": "the most changed O within 4 Å", "neighbours_(and_how_many_O_each_metal_has)": "Ga at 1.82 Å (4 O), Zn at 1.93 Å (4 O), Zn at 2.10 Å (5 O)", "from_the_defect_Å": 2.74, "in_the_perfect_film": "Ga at 1.87 Å (4 O), Zn at 2.01 Å (4 O), Zn at 2.06 Å (4 O), Zn at 2.12 Å (5 O)", "moved_from_there_Å": 1.52, "in_the_perfect_film_in_r²SCAN": {"C_Q_MHz": 5.29, "η": 0.9}, "C_Q_MHz": {"r²SCAN": 4.77, "LAK": 4.51, "HSE06": 4.88}, "η": {"r²SCAN": 0.37, "LAK": 0.4, "HSE06": 0.37}}, {"nucleus": "⁶⁷Zn of atom 26", "is": "the nearest metal to an H on metal", "neighbours": "O at 1.99, 2.00 and 2.02 Å; H at 1.61 Å; nearest metal Zn at 2.70 Å", "from_the_defect_Å": 1.61, "in_the_perfect_film": "O at 1.91, 2.00, 2.01 and 2.03 Å; nearest metal Zn at 2.71 Å", "moved_from_there_Å": 0.17, "in_the_perfect_film_in_r²SCAN": {"C_Q_MHz": -21.4, "η": 0.1}, "C_Q_MHz": {"r²SCAN": 16.1, "LAK": 16.4, "HSE06": 16.4}, "η": {"r²SCAN": 0.7, "LAK": 0.72, "HSE06": 0.76}}], "other_atoms_within_4_Å": {"columns": "the atom (and its neighbours), its distance from the defect in Å, C_Q in MHz in the perfect film in r²SCAN, the same here in r²SCAN, LAK and HSE06, and η here in r²SCAN", "rows": ["Zn 54 (3 O and 1 H, was 4 O) 1.68 -23.2 -14.7 -14.8 -15.2 0.15", "O 110 (Ga2Zn) 2.59 5.36 5.97 5.63 6.12 0.18", "Zn 29 (4 O, was 5 O) 2.87 16.2 9.5 9.8 9.8 0.86", "O 127 (Zn3) 2.89 5.18 4.66 4.34 4.82 0.78", "O 116 (GaZn3) 2.94 2.26 3.00 2.90 3.11 0.30", "O 103 (GaZn3, was GaZn2) 2.96 4.81 -3.87 -3.65 -4.03 0.55", "O 86 (Ga2Zn) 3.06 4.22 3.99 3.70 4.19 0.45", "O 120 (Zn4) 3.06 2.20 2.56 2.51 2.57 0.93", "O 96 (GaZn3) 3.13 2.58 -2.62 -2.48 -2.74 0.69", "Zn 69 (4 O) 3.15 15.6 -15.7 15.9 -16.2 0.98", "Ga 14 (4 O) 3.16 22.8 17.4 17.4 18.2 0.28", "O 106 (GaZn3) 3.19 -2.51 -2.40 -2.26 -2.52 0.92", "Ga 17 (4 O) 3.26 -17.9 -17.8 -17.7 -18.5 0.72", "Ga 9 (4 O) 3.63 7.5 5.6 5.6 5.8 0.86", "Zn 39 (4 O) 3.87 24.1 24.4 24.8 25.2 0.89", "O 126 (Zn3) 3.89 5.09 4.80 4.34 5.04 0.76", "Zn 68 (3 O) 3.90 53.3 55.6 56.3 56.5 0.44", "Zn 31 (4 O) 3.92 -17.3 19.3 19.6 20.0 0.80", "Ga 22 (4 O) 3.98 24.6 26.2 26.2 27.1 0.37"]}, "run_times": ["r²SCAN ground state, with core levels and field gradients, in VASP, 2 runs (156 to 157 atoms): 416 to 521 s each on 16 vCPUs (AMD EPYC, Intel Xeon).", "LAK ground state, with core levels and field gradients, in VASP (157 atoms): 540 s on 16 vCPUs (Intel Xeon).", "HSE06 ground state, with core levels and field gradients, in VASP (157 atoms): 3,117 s on 16 vCPUs (AMD EPYC)."]}